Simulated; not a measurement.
{"formula": "TiMn3Ir2Al2", "space_group": "P-4m2", "property": "relaxed structure and formation energy", "method": {"name": "r²SCAN", "program": "dft", "known_error": "On magnetic metals in our tests, it missed measured formation enthalpies by 0.08 eV per atom and volumes by 2% on average. Its competing phases and elements may have used any of our builds. Put on one zero, their energies agreed within 0.13 meV per atom in nine of ten, but about one magnetic run in fifty ended in another state."}, "notes": ["A learned potential took the relaxation's first steps, and DFT finished it. No distortion of lower symmetry was looked for, except any that an order of spins or orbitals brings, so the crystal may be unstable against one.", "The values with spin–orbit coupling rest on a further run, with no atom moved and the spins started along c. All the others leave it out.", "The hull is built from a list of measured and predicted phases of these elements, in the same method. Most of those were relaxed by a learned potential and then loosely by DFT, which in a few left the potential's cell as it was.", "In our tests the cohesive energies of 22 transition metals missed by 0.4 eV per atom on average, and a compound carries its elements' errors in proportion.", "The states at the Fermi level are averaged over about 0.1 eV.", "A label such as Mn1 counts that element's sites, in the structure's order.", "Our list of phases has no other structure of this formula, so none was compared.", "r²SCAN can give a metal moments that are too large, or that the real one lacks, and can choose the wrong order.", "r²SCAN's large moments on Mn made several metals' volumes over 5% too large in our tests."], "structure": {"cell": {"a": 4.398, "c": 5.841}, "sites": [["Ti", "1a", 0, 0, 0], ["Mn", "1c", 0.5, 0.5, 0.5], ["Mn", "2g", 0, 0.5, 0.27], ["Ir", "2g", 0, 0.5, 0.7592], ["Al", "1b", 0.5, 0.5, 0], ["Al", "1d", 0, 0, 0.5]], "relaxed_in": "r²SCAN", "before_relaxation": {"source": "a calculated one from the Open Quantum Materials Database", "space_group": "P-4m2", "cell": {"a": 4.209, "c": 5.967}, "sites": [["Ti", "1a", 0, 0, 0], ["Mn", "1c", 0.5, 0.5, 0.5], ["Mn", "2g", 0, 0.5, 0.2619], ["Ir", "2g", 0, 0.5, 0.7489], ["Al", "1b", 0.5, 0.5, 0], ["Al", "1d", 0, 0, 0.5]]}}, "values": {"formation_energy_eV_per_atom": -0.648, "energy_above_hull_meV_per_atom": 1, "cohesive_energy_eV_per_atom": 5.12, "band_gap_eV": 0.0, "states_at_fermi_level_per_eV_per_atom": 0.5, "unenhanced_sommerfeld_coefficient_mJ_per_K2_per_mol_of_atoms": 1.17, "density_g_per_cm3": 9.57, "volume_Å3_per_atom": 14.12, "magnetic_order": "antiferromagnetic", "kind_of_order_is_decided_in_this_method": true, "net_moment_μB_per_formula_unit": 0.0, "formation_energy_with_spin_orbit_eV_per_atom": -0.643, "band_gap_with_spin_orbit_eV": 0.0, "states_at_fermi_level_with_spin_orbit_per_eV_per_atom": 0.52, "dimensions_of_bonding": 3, "is_polar": false, "nearest_neighbours_Å": {"Mn–Al": 2.58, "Mn–Mn": 2.58, "Ir–Al": 2.61, "Ti–Ir": 2.61}, "neighbours": {"Ti": "4 Ir at 2.61 Å, 4 Mn at 2.71 Å and 6 Al (2 at 2.92 and 4 at 3.11 Å)", "Mn1": "4 Mn at 2.58 Å, 4 Ir at 2.67 Å and 2 Al at 2.92 Å", "Mn2": "2 Mn at 2.58 Å, 4 Al (2 at 2.58 and 2 at 2.71 Å), 2 Ti at 2.71 Å and 2 Ir at 2.86 and 2.98 Å", "Ir": "2 Ti at 2.61 Å, 4 Al (2 at 2.61 and 2 at 2.67 Å) and 4 Mn (2 at 2.67, 1 at 2.86 and 1 at 2.98 Å)", "Al1": "4 Ir at 2.61 Å, 6 Mn (4 at 2.71 and 2 at 2.92 Å) and 4 Ti at 3.11 Å", "Al2": "4 Mn at 2.58 Å, 4 Ir at 2.67 Å and 2 Ti at 2.92 Å"}, "lowest_mixture_of_other_formulas": [{"formula": "TiMnIrAl", "space_group": "I-4m2", "share_of_atoms": 0.5, "formation_energy_eV_per_atom": -0.745, "structure_is_from": "OQMD"}, {"formula": "Mn3Ir", "space_group": "Pm-3m", "share_of_atoms": 0.25, "formation_energy_eV_per_atom": -0.363, "structure_is_by_analogy": true}, {"formula": "MnIr2Al4", "space_group": "R-3m", "share_of_atoms": 0.219, "formation_energy_eV_per_atom": -0.848, "structure_is_from": "Alexandria"}, {"formula": "Mn", "share_of_atoms": 0.031}], "energy_above_that_mixture_meV_per_atom": 1}, "notes_on_the_results": {"notes": ["The formation energy is relative to ω-Ti (lower in r²SCAN than its usual form), antiferromagnetic δ-Mn (lower in r²SCAN than its usual form), fcc Ir and fcc Al."]}, "run_times": {"relaxation_and_ground_state": ["The learned potential PET-OMat, first guess at the structure, which DFT may not use (8 atoms): 8 s on 4 vCPUs (AMD EPYC).", "r²SCAN single point, 3 runs (8 atoms, spin-polarised): from 21 s (96 k-points) to 50 s (400 k-points, light settings) on 4 vCPUs (AMD EPYC), summing to 1.9 min.", "r²SCAN relaxation, 6 runs (spin-polarised): from 15 s (8 atoms, 360 k-points, 5 steps) to 41 s (16 atoms, 180 k-points, 8 steps) on 16 vCPUs, summing to 2.6 min.", "r²SCAN single point, 13 runs (spin-polarised): from 14 s (8 atoms, 392 k-points, light settings) to 38 s (16 atoms, 196 k-points, light settings) on 4 vCPUs (AMD EPYC), summing to 5.4 min.", "r²SCAN single point, 7 runs (16 atoms, spin-polarised): from 10 s to 25 s (both of those: 256 k-points, light settings) on 16 vCPUs (AMD EPYC), summing to 1.9 min.", "r²SCAN single point with band energies (16 atoms, 384 k-points, bands at 121 k-points, spin-polarised): 48 s on 16 vCPUs (AMD EPYC).", "r²SCAN single point with density of states (16 atoms, 147 k-points, 1,176-point k-mesh for the density of states, spin-polarised): 29 s on 16 vCPUs (AMD EPYC).", "r²SCAN+SOC single point with density of states (16 atoms, 147 k-points, 1,176-point k-mesh for the density of states): 69 s on 16 vCPUs (AMD EPYC).", "Together these used 2.4 vCPU-hours."]}}